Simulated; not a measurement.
{"formula": "Pd8SnTe2", "space_group": "Cm", "property": "Mössbauer parameters", "of": {"nucleus": "119Sn"}, "method": {"name": "r²SCAN", "program": "dft", "known_error": "In our tests its isomer shifts missed 27 measured ones by 0.12 mm/s on average, and its splittings were typically a quarter off, and too large for tin(II)."}, "notes": ["The parameters are for atoms at rest. Velocities are for the γ ray of 23.87 keV. The splitting has the sign of eQVzz, for the excited level's tabulated quadrupole moment Q of −132 mb (Stone, IAEA, INDC(NDS)-0833, 2021).", "The isomer shift is against CaSnO₃ or SnO₂, from the density at the nucleus by a straight line that is fitted to the measured shifts of 27 sites. How well it ranks similar crystals hasn't been tested.", "Spin–orbit coupling is left out, which can move the gradients at and beside Sn and Te. In our tests it moved some heavy elements' by next to nothing, and Bi's in Bi₂Se₃ by over half.", "Where the asymmetry is near 1, the signs and Vzz's axis say little."], "structure": {"cell": {"a": 7.67, "b": 12.926, "c": 4.514, "beta": 121.94}, "sites": [["Pd", "2a", 0, 0, 0], ["Pd", "2a", 0.2958, 0, 0.7547], ["Pd", "4b", 0.1488, 0.3812, 0.0313], ["Pd", "4b", 0.3414, 0.1594, 0.2234], ["Pd", "4b", 0.3641, 0.2967, 0.7376], ["Sn", "2a", 0.6046, 0, 0.4933], ["Te", "4b", 0.0646, 0.1603, 0.43]], "relaxed_in": "r²SCAN", "starting_structure": "a calculated one from the Alexandria database"}, "values": {"sites": {"Sn": {"isomer_shift_mm_per_s": 1.61, "quadrupole_splitting_mm_per_s": -0.8, "Vzz_1e21_V_per_m2": 8.6, "asymmetry": 0.89, "Vzz_axis": "along a"}}}, "ground_state": {"method": "r²SCAN", "program": "dft", "energy_above_hull_meV_per_atom": 32, "magnetic_order": "none"}, "notes_on_the_results": {"notes": ["By Löwdin's projections, Sn's valence shell holds 1.38 s and 2.64 p electrons, of which the p orbital along the axis of Vzz holds 0.82 electrons, and the two across it 0.91 each on average. These counts move charge from anions to cations, so they compare only between sites with like neighbours, and to about 0.03 electron. In our tests an imbalance of under 0.2 electron followed the gradient poorly. In a few test crystals an s electron was worth about +3.6 mm/s of shift, and a p electron −0.4.", "The remaining notes are on the crystal's structure and ground state.", "Another structure of this formula, one from Alexandria in space group C2/m, lies 17 meV per atom below the crystal."]}, "run_times": {"this_property": ["r²SCAN single point with electric field gradients, 2 runs (11 atoms): 33 s (432 k-points) and 51 s (1,008 k-points) on 16 vCPUs (Intel Xeon).", "r²SCAN single point (11 atoms, 432 k-points): 54 s on 16 vCPUs (Intel Xeon).", "Together these used 37 vCPU-minutes."]}}